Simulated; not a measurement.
{"formula": "Cu2MgI4", "space_group": "P-42m", "property": "effective masses", "method": {"name": "r²SCAN+rVV10 without spin–orbit coupling or phonons, as the bare bands' conductivity masses, averaged over each edge's carriers at 300 K", "program": "The DFT code and BoltzTraP2 26.3.1", "known_error": "In our tests against HSE06 with spin–orbit coupling, r²SCAN's mean masses were 8% off for the electrons of 12 semiconductors and 13% off for the holes of nine, which were mostly too light."}, "notes": ["A carrier's mass is the harmonic mean over directions.", "The distance to the next band is the least at one k-point, among the states within 0.1 eV of the edge.", "Spin–orbit coupling on its heavy atoms can change the masses markedly.", "Spin–orbit coupling splits a degenerate valence top, and can make the holes' density-of-states mass lighter.", "The remaining notes are on the crystal's structure and ground state.", "r²SCAN binds monovalent Cu in halides too weakly against divalent Cu and the metal, by 0.3 to 0.5 eV for each Cu atom in our tests against measurement. So it makes the real CuCl, CuBr and CuI unstable, and halides with less Cu too stable.", "r²SCAN+rVV10 puts Cu's and Ag's filled d levels too high, so such a compound's gap is typically 1 to 2 eV too narrow, and can close.", "With spin–orbit coupling a gap in r²SCAN+rVV10 is usually too narrow, so it needn't be nearer the real one than the gap without."], "values": {"electron_mass_mₑ": 0.25, "electron_masses_by_direction_mₑ": {"in the ab plane": 0.25, "along c": 0.26}, "electron_density_of_states_mass_mₑ": 0.24, "effective_density_of_conduction_states_at_300_K_per_cm3": 3e+18, "conduction_bottom_at": "Γ", "distance_to_the_next_conduction_band_eV": 0.72, "hole_mass_mₑ": 1.5, "hole_masses_by_direction_mₑ": {"in the ab plane": 1.3, "along c": 2.3}, "hole_density_of_states_mass_mₑ": 3.0, "effective_density_of_valence_states_at_300_K_per_cm3": 1.3e+20, "valence_top_at": "Γ", "distance_to_the_next_valence_band_eV": 0.0}, "structure": {"cell": {"a": 6.065, "c": 6.031}, "sites": [["Cu", "2e", 0.5, 0, 0], ["Mg", "1b", 0.5, 0.5, 0.5], ["I", "4n", 0.2364, 0.2364, 0.2457]], "relaxed_in": "r²SCAN+rVV10", "starting_structure": "a calculated one from the Alexandria database"}, "ground_state": {"method": "r²SCAN+rVV10", "program": "dft", "energy_above_hull_meV_per_atom": 56, "magnetic_order": "none"}, "notes_on_the_results": {"notes": ["Two bands meet at the valence top, to within 5 meV."]}, "run_times": {"this_property": ["r²SCAN+rVV10 single point with band energies (7 atoms, 48 k-points, bands at 36 k-points): 17 s on 4 vCPUs (Intel Xeon).", "r²SCAN+rVV10 single point with band energies, 5 runs (7 atoms, 48 k-points): from 12 s (bands at 248 k-points) to 21 s (bands at 320 k-points) on 16 vCPUs (Intel Xeon), summing to 85 s.", "BoltzTraP2, band interpolation and Boltzmann transport (7 atoms, 5 bands, 546 irreducible k-points): 12 s on 4 vCPUs (AMD EPYC).", "Together these used 25 vCPU-minutes."]}}